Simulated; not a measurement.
{"formula": "MgMnF6", "space_group": "P-31c", "property": "magnetic ordering temperature, exchange couplings and magnons", "method": {"name": "r²SCAN+U (U = 1.7 eV on Mn) fit to collinear orders' energies, with a classical Monte Carlo", "program": "The DFT code and UppASD 6.0.2", "known_error": "On oxides and fluorides with a U it was mostly too low, and came within a quarter of the measured ordering temperature for 7 of 9 in our first test but only 1 of 11 in a second, where it gave 0.1 to 2 times the measured one, and it was far too high for a ferromagnetic iodide."}, "notes": ["These values belong to the calculated collinear order, which may well not be the real one, and another order would have others.", "The couplings are from the energies of collinear orders, with the relaxed crystal held. 11 runs were made, in cells of up to 32 atoms. The k-meshes have 24 to 75 points.", "The magnons are from linear spin-wave theory without anisotropy.", "The Curie–Weiss temperature is much rougher than an ordering temperature, and can have the wrong sign where couplings compete.", "A coupling's neighbours are the number of such pairs that an atom of its first site has, on average.", "With the same couplings, quantum spins S would have mean-field and Curie–Weiss temperatures (S + 1)/S times as large as these classical ones.", "With a U the couplings and magnons may still be too strong. Classical spins order too low, which can hide that in the temperature.", "The remaining notes are on the crystal's structure and ground state.", "In our tests on five chlorides and bromides, the gap in r²SCAN with a U was up to 1.5 eV too narrow. We have tested no fluoride, whose gap may be several eV too narrow.", "r²SCAN+U can choose the wrong magnetic order, or give one to a crystal that really has none."], "caution": "The crystal's structure or ground state is in some doubt; see the notes after the results.", "structure": {"cell": {"a": 4.82, "c": 8.969}, "sites": [["Mg", "2c", "1/3", "2/3", 0.25], ["Mn", "2b", 0, 0, 0], ["F", "12i", 0.0226, 0.3165, 0.1172]], "relaxed_in": "r²SCAN+U (U = 1.7 eV on Mn)", "starting_structure": "a calculated one from the Alexandria database"}, "values": {"neel_temperature_K": 2.0, "mean_field_temperature_K": 2.8, "curie_weiss_temperature_K": -0.28, "model_keeps_the_order": true, "magnon_bandwidth_meV": 0.59, "fastest_magnon_speed_km_per_s": 0.18, "slowest_magnon_speed_km_per_s": 0.13, "mean_spins_with_what_they_induce_μB": {"Mn": 3.0}, "chief_couplings": [{"pair": "Mn–Mn", "distance_Å": 4.48, "neighbours": 2, "spins": "opposed", "J_meV": -0.18}, {"pair": "Mn–Mn", "distance_Å": 4.82, "neighbours": 6, "spins": "parallel", "J_meV": 0.05}, {"pair": "Mn–Mn", "distance_Å": 6.58, "neighbours": 6, "spins": "opposed", "J_meV": 0.0}]}, "ground_state": {"method": "r²SCAN+U", "program": "dft", "energy_above_hull_meV_per_atom": 12, "magnetic_order": "antiferromagnetic", "kind_of_order_is_decided_in_this_method": false}, "notes_on_the_results": {"notes": ["They are fitted to E = −Σ J e·e over pairs of unit vectors, so a positive J favours parallel spins. There are 4 couplings, out to 9.0 Å, which take in those of longer bonds. Of the couplings, 1 is too small to tell from none, and taken as none. The fit has no separate term for 2 bonds within that reach, the shortest at 6.58 Å, so their couplings are either missing or taken in by others. The fit misses the energies by 0.00 meV per spin, where those energies span 0.59 meV per spin.", "All of one atom's couplings add up to: Mn +0.72 meV. In such a sum each counts as positive where it favours this order. In the model, parallel spins lie 0.40 meV per spin above this order, with the structure held.", "In the model this order is stable against every small turn, so no spiral, canting or other order lies lower.", "The remaining notes are on the crystal's structure and ground state.", "The crystal lies 12 meV per atom above another structure of this formula, one from the Materials Project in space group R-3.", "The magnetic order is undecided, since the lowest states are too close to rank with confidence.", "The gap depends on the order: in r²SCAN+U and on the same k-points, another state, with a net moment of 3.0 μB per formula unit, has a gap that is 0.30 eV narrower."]}, "run_times": {"this_property": ["r²SCAN+U single point, 2 runs (16 atoms, 75 k-points, spin-polarised): 11 to 13 s each on 4 vCPUs (AMD EPYC).", "r²SCAN+U single point, 9 runs (32 atoms, spin-polarised): from 7 s to 14 s (both of those: 24 k-points) on 16 vCPUs, summing to 90 s.", "UppASD, classical Heisenberg Monte Carlo temperature scan with the model's ground state and spin waves (2 spins and 14 couplings per cell, supercells of some thousands of spins): 26 s on 16 vCPUs (AMD EPYC).", "Together these used 33 vCPU-minutes."]}}